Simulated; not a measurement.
{"formula": "CdAs", "space_group": "Pbca", "property": "relaxed structure and formation energy", "method": {"name": "r²SCAN", "program": "dft", "known_error": "On compounds other than oxides and halides in our tests, it missed measured formation enthalpies by 0.06 eV per atom and volumes by 1.6% on average. Its competing phases and elements may have used any of our builds. Put on one zero, their energies agreed within 0.13 meV per atom in nine of ten, but about one magnetic run in fifty ended in another state."}, "notes": ["A learned potential took the relaxation's first steps, and DFT finished it. No distortion of lower symmetry was looked for, except any that an order of spins or orbitals brings, so the crystal may be unstable against one.", "The hull is built from a list of measured and predicted phases of these elements, in the same method. Most of those were relaxed by a learned potential and then loosely by DFT, which in a few left the potential's cell as it was.", "The formation energy is relative to hcp Cd and black As (not its usual form).", "Our list of phases has no other structure of this formula, so none was compared."], "caution": "Some of these results are doubtful; see the notes after them.", "values": {"formation_energy_eV_per_atom": -0.158, "energy_above_hull_meV_per_atom": 11, "cohesive_energy_eV_per_atom": 2.13, "band_gap_eV": 0.41, "gap_is_direct": false, "least_direct_gap_eV": 0.6, "density_g_per_cm3": 6.49, "volume_Å3_per_atom": 23.96, "magnetic_order": "none", "dimensions_of_bonding": 3, "is_polar": false, "nearest_neighbours_Å": {"As–As": 2.45, "Cd–As": 2.65}, "neighbours": {"Cd": "4 As at 2.65 to 2.94 Å and 1 Cd at 3.08 Å [CdAs₄, with angles of 88 to 134°]", "As": "1 As at 2.45 Å and 4 Cd at 2.65 to 2.94 Å"}, "lowest_mixture_of_other_formulas": [{"formula": "Cd3As2", "space_group": "I4_1/acd", "share_of_atoms": 0.625, "formation_energy_eV_per_atom": -0.182, "structure_is_from": "the Materials Project"}, {"formula": "CdAs2", "space_group": "I4_122", "share_of_atoms": 0.375, "formation_energy_eV_per_atom": -0.149, "structure_is_from": "the Materials Project"}], "energy_above_that_mixture_meV_per_atom": 11}, "measured": ["Measured: density 6.63 g/cm³ (orthorhombic)."], "structure": {"cell": {"a": 6.038, "b": 7.852, "c": 8.086}, "sites": [["Cd", "8c", 0.0456, 0.1301, 0.1383], ["As", "8c", 0.1331, 0.5648, 0.9047]], "relaxed_in": "r²SCAN", "before_relaxation": {"source": "a calculated one from the Materials Project", "space_group": "Pbca", "cell": {"a": 6.034, "b": 7.873, "c": 8.093}, "sites": [["Cd", "8c", 0.0466, 0.13, 0.138], ["As", "8c", 0.1325, 0.5652, 0.9046]]}}, "notes_on_the_results": {"notes": ["With a gap as narrow as this crystal's, r²SCAN can put the wrong valley lowest, as it does in Ge.", "Through its 4 As, Cd shares an edge with 1 Cd, and corners with 10 Cd (Cd–As–Cd 77 to 143°).", "The relaxed crystal is itself among the listed phases, one from the Materials Project, and the Materials Project or the COD lists a sample in its space group.", "No moments survive from a start with parallel spins.", "The band gap is indirect, from a point near k = (0.44, 0, 0) to a point near k = (0.26, 0.19, 0.11). At their nearest, the two edges' k-points lie 0.26 Å⁻¹ apart. The least direct gap lies at a point near k = (0.29, 0.13, 0.01). Here k is in the reciprocal axes of the conventional cell.", "In r²SCAN, a gap as narrow as this crystal's is often half the real one, or less."]}, "run_times": {"relaxation_and_ground_state": ["r²SCAN single point, 3 runs (16 atoms): from 27 s (24 k-points, spin-polarised) to 45 s (128 k-points) on 4 vCPUs (AMD EPYC), summing to 1.7 min.", "r²SCAN relaxation (16 atoms, 48 k-points, 6 steps): 14 s on 16 vCPUs (AMD EPYC).", "r²SCAN single point with band energies, 4 runs (16 atoms, 72 k-points): from 14 s (bands at 29 k-points) to 21 s (bands at 95 k-points) on 16 vCPUs (AMD EPYC), summing to 64 s.", "r²SCAN single point with band energies (16 atoms, 72 k-points, bands at 15 k-points): 25 s on 4 vCPUs (AMD EPYC).", "Together these used 29 vCPU-minutes."]}}